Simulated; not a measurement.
{"formula": "La3Zn4Si2", "space_group": "C2/m", "property": "electric field gradients and quadrupole couplings", "method": {"name": "r²SCAN", "program": "dft", "known_error": "In our tests on 74 crystals, 83 quadrupole couplings of various elements lay typically 10% from the measured ones, and within 25% four times in five, though small ones can be far off."}, "notes": ["The gradients are for atoms at rest. Vzz is the tensor's principal value of largest size. A coupling is the size of eQVzz/h, for the isotope's tabulated quadrupole moment Q (Stone, IAEA, INDC(NDS)-0833, 2021). A site's number counts its element's sites in the structure's order."], "caution": "Some of these results are doubtful; see the notes after them.", "structure": {"cell": {"a": 11.397, "b": 4.256, "c": 8.679, "beta": 101.99}, "sites": [["La", "2a", 0, 0, 0], ["La", "4i", 0.3314, 0, 0.3457], ["Zn", "4i", 0.0384, 0, 0.3704], ["Zn", "4i", 0.2637, 0, 0.9284], ["Si", "4i", 0.3874, 0, 0.7232]], "relaxed_in": "r²SCAN", "starting_structure": "a calculated one from the Alexandria database"}, "values": {"sites": {"La1": {"Vzz_1e21_V_per_m2": 5.17, "asymmetry": 0.87, "Vzz_axis": "along b", "isotope": "139La", "quadrupole_coupling_size_MHz": 25.7, "highest_NQR_line_MHz": 5.07}, "La2": {"Vzz_1e21_V_per_m2": 2.55, "asymmetry": 0.69, "Vzz_axis": "along c", "isotope": "139La", "quadrupole_coupling_size_MHz": 12.7, "highest_NQR_line_MHz": 2.58}, "Zn1": {"Vzz_1e21_V_per_m2": 5.24, "asymmetry": 0.22, "isotope": "67Zn", "quadrupole_coupling_size_MHz": 15.5, "highest_NQR_line_MHz": 4.59}, "Zn2": {"Vzz_1e21_V_per_m2": 3.62, "asymmetry": 0.85, "isotope": "67Zn", "quadrupole_coupling_size_MHz": 10.7, "highest_NQR_line_MHz": 2.89}, "Si": {"Vzz_1e21_V_per_m2": -1.78, "asymmetry": 0.1}}}, "ground_state": {"method": "r²SCAN", "program": "dft", "energy_above_hull_meV_per_atom": 21, "magnetic_order": "none"}, "notes_on_the_results": {"notes": ["At Zn1, Zn2 and Si, a coarser mesh of k-points may change the gradient by up to a quarter, or by 0.04 × 10²¹ V/m² where it is small.", "Where the asymmetry is near 1, Vzz's sign and axis say little."]}, "run_times": {"this_property": ["r²SCAN single point with electric field gradients, 2 runs (9 atoms): 25 s (960 k-points) and 38 s (1,920 k-points) on 16 vCPUs (AMD EPYC)."]}}